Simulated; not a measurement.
{"step": "MoH2Cp2* → MoH2(cyclo[CCHCHCHCH])(Cp)* + H*", "covered_by": "NH*, 20 in the cell, or 11.4 a nm²", "abbreviations": {"Cp": "cyclopentadienyl, C5H5"}, "face": "Mo(110)", "about": "Part of a network of reactions for the thermal atomic layer deposition of Mo on itself. The slab was cut from the crystal at rev-vdW-DF2's lattice (a = 3.149 Å), and is 6.7 Å thick, with its lowest 50% of atoms held. In rev-vdW-DF2's tests of this slab with Cl, CO and an adatom, a finer k-mesh than the energies' moved an energy of adsorption by up to 0.03 eV (1.5%), a wider cell (where the site was the same) by 0.02 eV (0.8%), and more held layers by 0.02 eV (0.9%), where the percentages are of those energies' mean size. ", "method": "Plane-wave PAW DFT in our DFT code. rev-vdW-DF2 made the structures and vibrations, from starts that learned potentials proposed, and r²SCAN+rVV10, optB88-vdW and RPBE are single points on those structures. optB88-vdW is close kin to rev-vdW-DF2, so their agreement shows little. RPBE has no dispersion, so it binds large fragments too weakly, to the slab and to each other. A star marks what is adsorbed. Energies are electronic, with no zero-point energy unless they say so. PET-MAD ran with D3 dispersion. The slab is Mo100, with its lowest 50 atoms held, in a cell of 1.75 nm² by 25 Å, with a dipole correction. Its k-mesh is 2×2 shifted for structures and 3×3 for energies, which are extrapolated from a Gaussian smearing of 0.2 eV. Each energy had a search for lower electronic states. rev-vdW-DF2's also tested for a magnet, and the other methods have spin only where it found one. In a bond or a structure the slab's atoms are marked (s) and the layer's (l), and z is from the slab's highest atom under the layer alone. Atoms count as bonded within 1.22 times the sum of their covalent radii plus 0.1 Å, and hollows of different stacking aren't told apart. Wavenumbers are with the slab held still, so by the reduced mass the stretch of a bond to one of its atoms is too low, by up to about half where that atom is much the lighter. The layer is held still too, so the stretch of a heavy atom's bond to one of its light atoms can be several times too low. The layer's copies are spectators, and whatever the equation names is added to them. Every structure has that same count, which stay whole on the slab but are arranged anew, and its energy is taken against the layer alone, as its own search arranged it, which needn't be the lowest way. What is added can squeeze the spectators into the rest of a small cell, which can cost more than on a wide face at this coverage. Only a metal atom that is added, bare or in a complex, may bond to spectators, and not if one of its ligands is their like. Any other bond to one counts as another species, and so as another step. Whether such a layer would form, or last at a process's temperature, isn't tested here. Each reactant and product is at its lowest found, in a cell of its own with the whole layer. But MoH2Cp2* was sought by landing the free molecule, so a lower form may lie behind a barrier. A path may pass through such a form, and the values still count from the given one.", "the_layer_alone_in_rev-vdW-DF2": {"copies_by_their_bonds": {"N to 3 Mo": 15, "N to 4 Mo": 5}}, "search": "The learned potential PET-MAD began 18 scans and 40 guesses with the bonds half made, tried tops in 64 further arrangements of the spectators, and refined the lowest. A further search put DFT's top on the clean face among the spectators. DFT tried only the lowest few paths, and a lower one may exist. Moves between sites, of the spectators too, are taken to be faster than the step.", "known_errors": ["Against 15 barriers of small molecules on Ru, Rh, Ir and NiAl, derived from measurements (three are those of functionals that match molecular beams, one of them RPBE), the mean absolute error was 0.41 eV (46% of the mean size) in rev-vdW-DF2, 0.50 (55%) in r²SCAN+rVV10, 0.35 (39%) in optB88-vdW and 0.16 (18%) in RPBE. On average rev-vdW-DF2 put the 7 from the gas 0.56 eV (77%) too low, the 5 splittings on the surface 0.29 eV (31%) too low and the 3 recombinations 0.28 eV (22%) too high. In rev-vdW-DF2, 29 differences between them of over 0.2 eV (0.87 on average) were 58% off, and 86% had the right sign. So rev-vdW-DF2 missed our pass mark (0.2 eV and 25%, with differences under 50% off and 85% right in sign). RPBE met it. Trends between faces are barely tested. No measured case had a halogen, a precursor or a large ligand, or was on Mo or a silicide.", "In all 26 whole reactions that were checked against tabulated enthalpies (of metal halides, carbonyls and RuO₄), all four methods put the way from the gaseous precursor to the film too far uphill, by a mean 1.6 to 1.9 eV a molecule (47% to 57% of the mean size). Their spread doesn't show this error, and how it's shared among the steps is unknown.", "That check is of clean faces. Among spectators only two values were checked, water's binding among O on Ru and CO's barrier to burning among O on Rh (with 0.44 of a layer, against the measured 0.5), and the mean absolute error was 0.18 eV (20% of the mean size) in rev-vdW-DF2, 0.33 (37%) in r²SCAN+rVV10, 0.18 (21%) in optB88-vdW and 0.27 (30%) in RPBE. These are too few for a pass.", "A lower arrangement may exist. A fragment that is no step's reactant has seldom had such a start.", "Of 161 random states and tops on covered faces, a search twice as long from another seed found one lower by over 0.1 eV for 29 (18%), by 1.12 eV at most, and only a higher one for 25. It found one for 1 of the 2 that had none.", "In 14 random cases with no spin in the narrower cells, VASP's r²SCAN+rVV10 gave the saddles' heights over their two ends within 0.008 eV of this program's on average (1.0% of their mean size), and 0.04 eV at worst."], "outcome": "The top is a saddle that was converged on DFT's forces, with a negative curvature along its mode. DFT relaxations from its two sides gave the structures before and after it. Those could stop at 0.05 eV/Å, so either may be a shelf and no true minimum.", "top_above_the_reactants_eV": {"covered": {"rev-vdW-DF2": 1.54, "r²SCAN+rVV10": 1.52, "optB88-vdW": 1.69, "RPBE": 2.88, "range": "1.36 eV, 71% of their mean size (0.17 eV without RPBE)"}, "clean": {"rev-vdW-DF2": 0.95, "r²SCAN+rVV10": 0.98, "optB88-vdW": 1.02, "RPBE": 1.01}}, "top_above_the_free_molecule_eV": {"covered": {"rev-vdW-DF2": 0.75, "r²SCAN+rVV10": 0.57, "optB88-vdW": 0.73, "RPBE": 3.23, "range": "2.66 eV, 202% of their mean size (0.18 eV without RPBE)", "signs": "agree"}, "clean": {"rev-vdW-DF2": -3.67, "r²SCAN+rVV10": -4.05, "optB88-vdW": -3.4, "RPBE": -1.33}}, "rise_of_the_top_from_the_clean_face_eV": {"rev-vdW-DF2": 4.41, "r²SCAN+rVV10": 4.62, "optB88-vdW": 4.13, "RPBE": 4.56, "range": "0.49 eV, 11% of their mean size (0.49 eV without RPBE)", "signs": "agree"}, "rates": {"about": "By transition-state theory, at kT/h over the highest in free energy of the top and the two sides, with no tunnelling, diffusion or count of equivalent paths. Where two fragments meet, a constant is per site, and is to be multiplied by both coverages. The adsorbate's atoms vibrate harmonically on a rigid slab, with imaginary modes and those under 50 cm⁻¹ raised to that, which understates the entropy of what is loosely bound. They leave out the layer's own vibrations and the entropy of its arrangements. The products apart have no energy here, so no rise to them is counted.", "°C": [200, 300, 400], "forward": {"rev-vdW-DF2_zero_point_change_to_the_top_eV": -0.25, "rev-vdW-DF2_prefactor_over_the_top_at_300_°C_per_s": "1.2e+12", "log10_rate_constant_per_s": {"rev-vdW-DF2": [-1.7, 0.7, 2.5], "r²SCAN+rVV10": [-1.5, 0.9, 2.6], "optB88-vdW": [-3.4, -0.7, 1.3], "RPBE": [-16.1, -11.1, -7.6], "range": [14.6, 12.0, 10.2], "range_without_RPBE": [1.9, 1.6, 1.3]}}, "from_the_gas": {"about": "Of an ideal gas that is trapped at every collision, and then either leaves or takes this step, on 15 sites a nm². It assumes a free way to where the path begins, which may be a ready hole in the layer, so the real chance may be orders of magnitude lower.", "collisions_per_site_and_s_at_10_Pa": [5300.0, 4900.0, 4500.0], "log10_chance_per_collision_if_the_way_in_is_free": {"rev-vdW-DF2": [-11.2, -10.0, -9.1], "r²SCAN+rVV10": [-9.3, -8.5, -7.8], "optB88-vdW": [-11.0, -9.9, -9.0], "RPBE": [-37.6, -31.8, -27.7], "range": [28.3, 23.3, 19.9], "range_without_RPBE": [1.9, 1.5, 1.3]}}}, "in_rev-vdW-DF2": {"apart": {"MoH2Cp2*": "it lies clear of the slab"}, "along_the_path": {"before": {"eV_against_the_top_on_the_structures_mesh": -0.43, "parting_C20–H21_Å": 1.13, "bonded": "Mo to 4 Mo; H to 1 Mo (×2)"}, "top": {"eV_against_the_top_on_the_structures_mesh": 0.0, "parting_C20–H21_Å": 1.63, "bonded": "Mo to 3 Mo; C to 1 Mo; H to 2 Mo (×2); H to 1 Mo"}, "after": {"eV_against_the_top_on_the_structures_mesh": -1.29, "parting_C20–H21_Å": 2.65, "bonded": "Mo to 4 Mo; C to 2 Mo; H to 1 Mo (×2); H to 2 Mo"}}, "at_the_top": {"bonds_to_the_slab_Å": {"Mo1–Mo(s)": [2.58, 3.14, 3.16], "C20–Mo(s)": [2.63], "H21–Mo(s)": [1.89, 2.04], "H22–Mo(s)": [1.9], "H23–Mo(s)": [1.92, 2.12]}, "own_bonds_Å": {"Mo1–C2": 2.31, "Mo1–C4": 2.26, "C2–C4": 1.43, "Mo1–C6": 2.34, "C4–C6": 1.44, "Mo1–C8": 2.41, "C6–C8": 1.42, "Mo1–C10": 2.39, "C2–C10": 1.43, "C8–C10": 1.42, "C12–C14": 1.39, "C14–C16": 1.44, "C16–C18": 1.39, "Mo1–C20": 2.24, "C12–C20": 1.44, "C18–C20": 1.45, "Mo1–H21": 1.93, "Mo1–H22": 1.77, "Mo1–H23": 1.93}, "bader_charge_e": -1.06, "bader_charges_e": {"Mo1": 1.04, "C2": -0.15, "C4": -0.16, "C6": -0.14, "C8": -0.08, "C10": -0.12, "C12": -0.08, "C14": -0.11, "C16": -0.11, "C18": -0.07, "C20": -0.36}, "work_function_eV": {"the_layer_alone": 2.91, "with_it": 3.36}, "wavenumbers_cm-1": "262i 62 73 78 104 113 126 129 147 205 214 257 303 325 353 389 571 577 585 590 600 685 700 706 731 757 787 801 805 812 818 825 834 836 914 948 974 978 979 996 1023 1034 1035 1049 1057 1105 1108 1126 1169 1235 1273 1281 1332 1338 1353 1378 1402 1411 1437 1614 3077 3093 3119 3123 3130 3133 3147 3148 3158", "to_the_nearest_spectators_Å": ["H3–H(l) 1.82", "H5–H(l) 2.04", "H13–H(l) 2.09"], "structure_Å": "Mo1 0.00 0.00 2.24; C2 -0.90 -1.65 3.57; H3 -1.61 -2.41 3.25; C4 0.53 -1.76 3.57; H5 1.09 -2.59 3.15; C6 1.07 -0.61 4.23; H7 2.12 -0.38 4.40; C8 -0.02 0.20 4.64; H9 0.05 1.17 5.13; C10 -1.23 -0.43 4.24; H11 -2.23 -0.03 4.41; C12 1.10 2.82 3.32; H13 2.14 2.53 3.16; C14 0.63 3.79 4.19; H15 1.24 4.41 4.85; C16 -0.80 3.82 4.11; H17 -1.46 4.46 4.70; C18 -1.20 2.86 3.19; H19 -2.22 2.59 2.94; C20 -0.02 2.20 2.65; H21 0.70 1.56 1.35; H22 -1.60 0.65 1.84; H23 1.60 -0.45 1.27; Mo(s) 0.76 0.47 -0.19; Mo(s) -2.09 0.70 0.01; Mo(s) -1.21 -1.87 -0.01; Mo(s) -0.11 3.00 0.15; Mo(s) 1.54 -2.03 -0.14; H(l) -2.19 -3.61 2.01; H(l) 2.87 -2.92 2.21; H(l) 3.90 1.97 2.19"}}, "notes": ["MoH2Cp2* is bound differently on the clean face (Mo to 4 Mo; C to 2 Mo (×4); C to 1 Mo; H to 1 Mo (×2)), so the two faces' values are of unlike states.", "In RPBE the reactant lies above the free molecule at this structure, so barriers and rates from that state mean little there."], "doubts": ["Some of these results are doubtful; see the notes after them."], "notes_on_the_results": {"doubts": ["On PET-MAD 6 of 56 starts of MoH2Cp2* broke up, so it may split where it reaches the slab, as most of those starts put it in a ready hole in the layer. Its state is only the lowest that stayed whole.", "MoH2Cp2* on the clean face has a ring that lies on the slab, and holds its Mo by only one carbon, so it's well on the way to splitting.", "In rev-vdW-DF2 2 of 5 starts of MoH2Cp2* on the clean face didn't stay as they were. The lowest of those became MoH2(cyclo[CCHCHCHCH])(Cp)* + H*, 0.69 eV below the given state, which may be short-lived.", "On PET-MAD 19 of 64 starts of MoH2Cp2* on the clean face broke up, so it may split as it lands. Its state is only the lowest that stayed whole."]}, "run_times": ["a search for a fragment's layers with the learned potential PET-MAD (158 atoms): 1,638 s on 16 vCPUs (AMD EPYC).", "anneals by molecular dynamics, and relaxations with a learned potential, and not DFT (140 atoms): 67 s on one shared H100.", "relaxations with a learned potential, and not DFT (140 atoms): 1 s on one shared H100.", "rev-vdW-DF2 relaxation of a slab in our DFT code, 5 runs (140 atoms): 139 to 415 s each on 16 vCPUs (AMD EPYC, Intel Xeon).", "rev-vdW-DF2 single point on a slab in our DFT code, with a search for lower electronic states, 3 runs (140 atoms): 60 to 3,126 s each on 16 vCPUs (AMD EPYC, Intel Xeon).", "a search for a fragment's poses with the learned potential PET-MAD (123 atoms): 732 s on 16 vCPUs (AMD EPYC).", "a search for a step's saddles with the learned potential PET-MAD, 3 runs (123 to 163 atoms): 1,493 to 2,419 s each on 16 vCPUs (AMD EPYC).", "a search for a fragment's poses among spectators with the learned potential PET-MAD (163 atoms): 1,494 s on 16 vCPUs (Intel Xeon).", "rev-vdW-DF2 search for a saddle and its ends in our DFT code, with the learned potential PET-MAD choosing the steps, 3 runs (163 atoms): 1,075 to 5,246 s each on 16 vCPUs (AMD EPYC, Intel Xeon).", "r²SCAN+rVV10 single point on a slab in our DFT code, with a search for lower electronic states, 2 runs (140 to 163 atoms): 440 to 978 s each on 16 vCPUs (AMD EPYC, Intel Xeon).", "optB88-vdW single point on a slab in our DFT code, with a search for lower electronic states, 2 runs (140 to 163 atoms): 144 to 399 s each on 16 vCPUs (AMD EPYC, Intel Xeon).", "RPBE single point on a slab in our DFT code, with a search for lower electronic states, 2 runs (140 to 163 atoms): 82 to 462 s each on 16 vCPUs (AMD EPYC, Intel Xeon).", "a run of our DFT code that needed more memory (163 atoms): 381 s on 16 vCPUs (AMD EPYC).", "rev-vdW-DF2 single point on a slab in our DFT code, with a search for lower electronic states (163 atoms): 1,087 s on 32 vCPUs (Intel Xeon).", "rev-vdW-DF2 force constants of an adsorbate by finite differences in our DFT code, 4 runs (163 atoms): 1,476 to 2,667 s each on 16 vCPUs (AMD EPYC, Intel Xeon)."]}